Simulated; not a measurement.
{"formula": "Sr4ZnIn", "space_group": "P4/mmm", "property": "relaxed structure and formation energy", "method": {"name": "r²SCAN", "program": "dft", "known_error": "On alloys and other crystals with few anions or none in our tests, it missed measured formation enthalpies by 0.05 eV per atom and volumes by 1.5% on average. Its competing phases and elements may have used any of our builds. Put on one zero, their energies agreed within 0.13 meV per atom in nine of ten, but about one magnetic run in fifty ended in another state."}, "notes": ["A learned potential took the relaxation's first steps, and DFT finished it. No distortion of lower symmetry was looked for, except any that an order of spins or orbitals brings, so the crystal may be unstable against one.", "The states at the Fermi level are averaged over about 0.1 eV.", "A label such as Sr1 counts that element's sites, in the structure's order.", "The formation energy is relative to fcc Sr (ferromagnetic in r²SCAN, unlike the real metal; the moments lower that metal by about 8 meV per Sr atom), hcp Zn and tetragonal In."], "structure": {"cell": {"a": 4.007, "c": 14.718}, "sites": [["Sr", "2g", 0, 0, 0.3627], ["Sr", "2h", 0.5, 0.5, 0.1262], ["Zn", "1a", 0, 0, 0], ["In", "1d", 0.5, 0.5, 0.5]], "relaxed_in": "r²SCAN", "before_relaxation": {"source": "a calculated one from the Alexandria database", "space_group": "P4/mmm", "cell": {"a": 4.03, "c": 14.502}, "sites": [["Sr", "2g", 0, 0, 0.3612], ["Sr", "2h", 0.5, 0.5, 0.1299], ["Zn", "1a", 0, 0, 0], ["In", "1d", 0.5, 0.5, 0.5]]}}, "values": {"formation_energy_eV_per_atom": -0.262, "cohesive_energy_eV_per_atom": 2.1, "band_gap_eV": 0.0, "states_at_fermi_level_per_eV_per_atom": 0.54, "unenhanced_sommerfeld_coefficient_mJ_per_K2_per_mol_of_atoms": 1.27, "density_g_per_cm3": 3.73, "volume_Å3_per_atom": 39.39, "magnetic_order": "antiferromagnetic", "kind_of_order_is_decided_in_this_method": true, "net_moment_μB_per_formula_unit": 0.0, "dimensions_of_bonding": 3, "is_polar": false, "nearest_neighbours_Å": {"Sr–Zn": 3.39, "Sr–In": 3.48}, "neighbours": {"Sr1": "4 In at 3.48 Å and 9 Sr (4 at 4.01, 1 at 4.04 and 4 at 4.49 Å)", "Sr2": "4 Zn at 3.39 Å and 9 Sr (1 at 3.71, 4 at 4.01 and 4 at 4.49 Å)", "Zn": "8 Sr at 3.39 Å [cube]", "In": "8 Sr at 3.48 Å [cube]"}, "energy_above_hull_meV_per_atom": null}, "notes_on_the_results": {"notes": ["The energy above the hull has no value, since the competing phases weren't searched for spins that no one atom holds, which could lower them too. Nor were the elements, so the formation energy may be too low. The crystal's state without spin lies at least 39 meV per atom above the hull, by our list of measured and predicted phases in the same method, and perhaps much more.", "The spin density's absolute value adds up to 1.15 μB per formula unit, and the moments within atomic spheres, without their signs, to 0.15. Before it's relaxed, this state lies 4.3 meV per atom below the one without spin, and 4.0 on a finer k-mesh. DFT often gives a metal weak moments that the real one lacks, so this one's may not be real.", "The lowest ferrimagnetic state lies 2.4 meV per atom above this one, with the full k-points and before either is relaxed."]}, "run_times": {"relaxation_and_ground_state": ["The learned potential PET-MAD, first guess at the structure, which DFT may not use (6 atoms): 17 s on 4 vCPUs (AMD EPYC).", "r²SCAN single point, 3 runs (6 atoms): from 8 s (144 k-points, light settings) to 12 s (144 k-points, spin-polarised, light settings) on 4 vCPUs (AMD EPYC), summing to 31 s.", "r²SCAN relaxation (6 atoms, 243 k-points, 5 steps): 18 s on 4 vCPUs (AMD EPYC).", "r²SCAN relaxation (6 atoms, 392 k-points, 5 steps): 13 s on 16 vCPUs (AMD EPYC).", "r²SCAN single point, 27 runs: from 12 s (6 atoms, 128 k-points, light settings) to 4.5 min (12 atoms, 576 k-points, spin-polarised) on 4 vCPUs (Intel Xeon), summing to 26 min.", "r²SCAN relaxation (12 atoms, 196 k-points, spin-polarised, 4 steps): 2.4 min on 4 vCPUs (Intel Xeon).", "r²SCAN single point with band energies (12 atoms, 196 k-points, bands at 70 k-points, spin-polarised): 4.8 min on 4 vCPUs (Intel Xeon).", "Together these used 2.3 vCPU-hours."]}}